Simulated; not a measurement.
{"series": "adsorption of a growth species, as the face changes (reaction: Sb₂(g) → Sb₂*; crystal: InAs; cover: none)", "what_changes": "the face", "about": "These values are gathered from the members' own records, and the series may have further members that aren't given here. A pair of members is compared in the methods that have both. The methods disagree on it if two put it in opposite orders, each by more than any stated margin, and it's otherwise too close to tell if one is within that margin. Signs are counted likewise. A percentage is null where the mean size is within the margin. Agreement between methods doesn't show that they're right.", "quantities": [{"quantity": "the adsorption energy, in eV", "methods_and_checks": ["Plane-wave PAW DFT on slabs in the DFT code, with no zero-point terms. A learned potential proposed the structures, r²SCAN+rVV10 converged them, and any other method is a single point on those. This sort of step hasn't been checked against measurements. Where 17 of our saddles' energies from the gas were set against experiments, mostly for small molecules on silicon and metals, r²SCAN+rVV10 was off by 0.38 eV on average (70% of their mean size), and too low in 16. On the same structures the error was 0.30 eV (55%) in rev-vdW-DF2, 0.28 eV (51%) in RPBE. RPBE has no dispersion term, so can put a state that dispersion binds, as it does a large adsorbed molecule, far too high. The methods' agreement is therefore also counted without it."], "members": [{"member": "(001)-β2(2×4)", "note": "Its own record lists a doubt. It opens a bond of the surface's as it binds.", "r²SCAN+rVV10": -2.83, "HSE06-D3(BJ)": -3.27, "rev-vdW-DF2": -2.4, "RPBE": -1.74}, {"member": "(110)", "note": "Its own record lists a doubt. It opens a bond of the surface's as it binds.", "r²SCAN+rVV10": -1.95, "HSE06-D3(BJ)": -2.39, "rev-vdW-DF2": -1.82, "RPBE": -1.1, "ωB97M-V": -1.79}, {"member": "(111)B-2×2", "note": "Its own record lists a doubt. It opens a bond of the surface's as it binds.", "r²SCAN+rVV10": -2.0, "HSE06-D3(BJ)": -2.43, "rev-vdW-DF2": -1.74, "RPBE": -1.09, "ωB97M-V": -2.0}], "agreement": {"margin": 0.03, "all methods but RPBE": {"on_each_member's_sign": {"agree": 3, "disagree": 0}, "on_each_pair's_order": {"agree": 2, "disagree": 1}}, "all methods": {"on_each_member's_sign": {"agree": 3, "disagree": 0}, "on_each_pair's_order": {"agree": 2, "disagree": 1}}, "HSE06-D3(BJ) against r²SCAN+rVV10": {"on_each_member's_sign": {"agree": 3, "disagree": 0}, "on_each_pair's_order": {"agree": 3, "disagree": 0}, "mean_difference": -0.437, "mean_absolute_difference_as_percent_of_the_mean_size": 19.3, "mean_absolute_difference_in_changes_between_members_as_percent_of_their_mean_size": 1.1}, "rev-vdW-DF2 against r²SCAN+rVV10": {"on_each_member's_sign": {"agree": 3, "disagree": 0}, "on_each_pair's_order": {"agree": 2, "disagree": 1}, "mean_difference": 0.273, "mean_absolute_difference_as_percent_of_the_mean_size": 12.1, "mean_absolute_difference_in_changes_between_members_as_percent_of_their_mean_size": 34.1}, "ωB97M-V against r²SCAN+rVV10": {"on_each_member's_sign": {"agree": 2, "disagree": 0}, "on_each_pair's_order": {"agree": 1, "disagree": 0}, "mean_difference": 0.08, "mean_absolute_difference_as_percent_of_the_mean_size": 4.1, "mean_absolute_difference_in_changes_between_members_as_percent_of_their_mean_size": 320.0}, "RPBE against r²SCAN+rVV10": {"on_each_member's_sign": {"agree": 3, "disagree": 0}, "on_each_pair's_order": {"agree": 2, "disagree": 0, "too_close_to_tell": 1}, "mean_difference": 0.95, "mean_absolute_difference_as_percent_of_the_mean_size": 42.0, "mean_absolute_difference_in_changes_between_members_as_percent_of_their_mean_size": 27.3}}}]}